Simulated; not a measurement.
{"formula": "FrCrF4", "space_group": "P-62m", "property": "band gap", "method": {"name": "HSE06, without phonons or spin–orbit coupling, but for the values that name the coupling", "program": "dft", "known_error": "In our tests on 44 magnetic insulators of 3d metals, HSE06 missed the measured gap, mostly an edge of absorption, by 0.7 eV on average, and was usually too wide."}, "notes": ["Whether the gap is direct is judged in the zone of the magnetic cell, which is twice as large as the crystal's primitive cell and folds its bands.", "Excitations within a partly filled d shell can absorb light far below this gap.", "That is with the moments along c, and is only an estimate, since a magnet's band edges may be other states in the two methods.", "The remaining notes are on the crystal's structure and ground state.", "Nearly all the compounds of Fr from which the hull is built are copies of like elements' compounds, so a missing competing phase is likelier than usual.", "r²SCAN+U can choose the wrong magnetic order, or give one to a crystal that really has none."], "structure": {"cell": {"a": 9.781, "c": 3.899}, "sites": [["Fr", "3f", 0.4278, 0, 0], ["Cr", "3g", 0.7784, 0, 0.5], ["F", "3f", 0.782, 0, 0], ["F", "3g", 0.1642, 0, 0.5], ["F", "6k", 0.1586, 0.7265, 0.5]], "relaxed_in": "r²SCAN+U (U = 1 eV on Cr)", "starting_structure": "a guess, made by putting other elements into another crystal's structure, with its cell estimated from like compounds, by learned potentials and a fit to DFT's volumes"}, "values": {"band_gap_eV": 5.04, "gap_type": "direct", "least_direct_gap_eV": 5.04, "band_gap_with_spin_orbit_eV": 5.03, "sizes_of_the_largest_moments_within_atomic_spheres_μB": {"Cr": 2.38}}, "ground_state": {"method": "r²SCAN+U", "program": "dft", "energy_above_hull_meV_per_atom": 0, "band_gap_eV": 3.25, "band_gap_with_spin_orbit_eV": 3.24, "magnetic_order": "antiferromagnetic"}, "notes_on_the_results": {"notes": ["The gap with spin–orbit coupling is HSE06's, less the 0.01 eV that the coupling takes from the gap in r²SCAN+U on this structure."]}, "run_times": {"this_property": ["HSE06 single point with band energies (36 atoms, 9 k-points, bands at 2 k-points, spin-polarised): 2.1 min on 32 vCPUs (Intel Xeon)."]}}